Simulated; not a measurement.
{"formula": "Ba2ScGaS5", "space_group": "Cmc2_1", "property": "lattice thermal conductivity", "of": {"temperature_K": 600}, "method": {"name": "the phonons' Boltzmann equation with three-phonon, four-phonon and isotope scattering, and wave-like tunnelling between branches, on forces from r²SCAN+rVV10", "program": "The DFT code, phono3py 4.13 and FourPhonon 1.3, with our own scripts for the force constants", "known_error": "In our test of r²SCAN near 300 K on 44 crystals that are bonded in three dimensions, it lay typically 13% above single crystals' measured values and 50% above polycrystals', and one in ten was off by a factor of 2."}, "notes": ["The crystal is taken as perfectly ordered, and any mixing of its elements on one kind of site, as in a solid solution, would usually lower the conductivity, and greatly if their masses differ widely.", "The conductivity is a mean over directions, for the perfect lattice as it is at 0 K, whether or not that survives to this temperature.", "The force constants were fitted to the forces in 78 randomly displaced supercells, with Born charges found by perturbation theory with r²SCAN.", "The strongest bonds set the cubic forces' share, which says little of a loosely held atom.", "The carriers' medians are weighted by the heat that each mode carries, and that of the free path needn't be the product of the other two. These medians follow whichever modes still carry the heat, so more scattering can raise them.", "The carriers' speed along a direction is only its part that way, and the figures that name no direction are of the mean.", "Branches are counted from the lowest at each wavevector.", "The phonons' mesh has 390 wavevectors, and a listed mode's share of the heat is that of all its equivalent wavevectors together. The modes nearest Γ also stand for the longer waves that the mesh misses, so their shares, and those of the lowest frequencies, depend on the mesh.", "Tunnelling between branches is in the conductivity, and is left out of the shares of the heat and of the medians.", "An element's sites are numbered in the order in which the structure lists them.", "Wavevectors q are in the reciprocal axes of the conventional cell. After ≡ comes the shortest equivalent one.", "The remaining notes are on the crystal's structure and ground state.", "The gap in r²SCAN+rVV10 is typically 20 to 30% too narrow, by our tests."], "structure": {"cell": {"a": 3.939, "b": 17.882, "c": 12.702}, "sites": [["Ba", "4a", 0, 0.1199, 0], ["Ba", "4a", 0, 0.1321, 0.3676], ["Sc", "4a", 0, 0.2083, 0.662], ["Ga", "4a", 0, 0.4392, 0.2514], ["S", "4a", 0, 0.0513, 0.6503], ["S", "4a", 0, 0.2945, 0.0319], ["S", "4a", 0, 0.3141, 0.304], ["S", "4a", 0, 0.3449, 0.6809], ["S", "4a", 0, 0.5002, 0.4036]], "relaxed_in": "r²SCAN+rVV10", "starting_structure": "a calculated one from the Alexandria database"}, "values": {"conductivity_W_per_m_K": 1.4, "conductivity_by_axis_W_per_m_K": {"a": 2.4, "b": 0.79, "c": 1.1}, "isotopically_pure_conductivity_W_per_m_K": 1.4, "conductivity_in_100_nm_grains_W_per_m_K": 1.1, "conductivity_by_axis_within_one_100_nm_grain_W_per_m_K": {"a": 2.0, "b": 0.62, "c": 0.78}, "frequency_below_which_heat_is_carried_in_100_nm_grains_cm-1": {"50%": 52, "90%": 161}, "percent_of_heat_by_the_lowest_three_branches_in_100_nm_grains": 48, "lattice_thermal_diffusivity_mm2_per_s": 0.86, "isochoric_heat_capacity_MJ_per_m3_K": 1.63, "heat_carriers": {"median_free_path_nm": 14, "median_speed_km_per_s": 2.2, "median_lifetime_ps": 5.8, "percent_of_heat_capacity_that_carries_half_the_heat": 0.93}, "heat_carriers_along_the_best_direction": {"median_speed_km_per_s": 1.6, "median_lifetime_ps": 4.2, "percent_of_heat_capacity_that_carries_half_the_heat": 1.6}, "heat_carriers_along_the_worst_direction": {"median_speed_km_per_s": 1.7, "median_lifetime_ps": 11, "percent_of_heat_capacity_that_carries_half_the_heat": 0.14}, "frequency_below_which_heat_is_carried_cm-1": {"50%": 42, "90%": 138}, "percent_of_heat_by_frequency_cm-1": {"0 to 25": 27, "25 to 50": 32, "50 to 75": 14, "75 to 100": 10, "100 to 125": 7, "125 to 150": 1, "150 to 175": 2, "175 to 200": 2, "200 to 225": 1, "over 225": 4}, "percent_of_heat_by_branch": {"1": 20, "2": 18, "3": 19, "4": 6, "5": 4, "6": 2, "7 to 54": 31}, "modes_that_carry_the_most_heat": [{"branch": 3, "at": "q = (0, 0, 1/5)", "equivalent_wavevectors": 2, "frequency_cm-1": 22, "speed_km_per_s": 4.1, "lifetime_ps": 40, "percent_of_heat": 4.1}, {"branch": 3, "at": "q = (1/13, 0, 0)", "equivalent_wavevectors": 2, "frequency_cm-1": 33, "speed_km_per_s": 4.8, "lifetime_ps": 15, "percent_of_heat": 2.9}, {"branch": 1, "at": "q = (1/13, 0, 1/5)", "equivalent_wavevectors": 4, "frequency_cm-1": 21, "speed_km_per_s": 2.5, "lifetime_ps": 35, "percent_of_heat": 2.8}, {"branch": 2, "at": "q = (1/13, 1/3, 1/5)", "equivalent_wavevectors": 8, "frequency_cm-1": 26, "speed_km_per_s": 2.4, "lifetime_ps": 18, "percent_of_heat": 2.4}, {"branch": 3, "at": "q = (0, 1/3, 1/5)", "equivalent_wavevectors": 4, "frequency_cm-1": 33, "speed_km_per_s": 3.7, "lifetime_ps": 14, "percent_of_heat": 2.3}, {"branch": 3, "at": "q = (1/13, 1/3, 0)", "equivalent_wavevectors": 4, "frequency_cm-1": 42, "speed_km_per_s": 4.4, "lifetime_ps": 8.8, "percent_of_heat": 2.2}, {"branch": 2, "at": "q = (0, 1/3, 0)", "equivalent_wavevectors": 2, "frequency_cm-1": 17, "speed_km_per_s": 2.7, "lifetime_ps": 34, "percent_of_heat": 2.0}, {"branch": 1, "at": "q = (0, 0, 1/5)", "equivalent_wavevectors": 2, "frequency_cm-1": 12, "speed_km_per_s": 2.3, "lifetime_ps": 62, "percent_of_heat": 2.0}], "heat_capacity_weighted_anharmonic_linewidth_percent_of_frequency": 3.7, "cubic_forces_at_classical_thermal_displacements_percent_of_harmonic": 27, "four_phonon_percent_of_heat_carrying_phonons_scattering": 12, "tunnelling_percent_of_conductivity": 14}, "ground_state": {"method": "r²SCAN+rVV10", "program": "dft", "energy_above_hull_meV_per_atom": 17, "magnetic_order": "none"}, "notes_on_the_results": {"notes": ["The conductivity would be 14% higher without four-phonon scattering, and 3% lower in the relaxation-time approximation.", "Our own correction for the longest sound waves, which phono3py's mesh samples poorly, gives 12% of the conductivity.", "The grains' walls are taken to scatter every phonon. The conductivity in grains includes 0.19 W/(m K) of tunnelling, which was calculated again with the walls' scattering added to the modes' widths. The values by axis within one grain include tunnelling.", "Tunnelling isn't calculated again for the mean values without four-phonon scattering and with one isotope of each element, but is held at 0.19 W/(m K).", "By the fitted force constants, the lowest optical mode at Γ is 46 cm⁻¹, with 49% of its kinetic energy on Ba (29% on Ba1 and 20% on Ba2), 31% on S (11% on S1) and 13% on Ga; and the lowest mode of the waves that double the cell, at the zone-boundary point q = (1, 0, 0) ≡ (0, 1, 0), is 28 cm⁻¹, moving the atoms mostly along c, with 68% of its kinetic energy on Ba (40% on Ba2 and 29% on Ba1) and 20% on S. Under 40 cm⁻¹ the fit can be off by tens of cm⁻¹, and can hide a weak instability. A mode can be low because its atoms are heavy, so these shares needn't show which atom is held most loosely.", "A separate calculation of its harmonic spectrum, by frozen waves, found no imaginary mode at its own wavevectors."]}, "run_times": {"this_property": ["Drawing of randomly displaced supercells: 2 s on 4 vCPUs (Intel Xeon).", "r²SCAN+rVV10 single point, 82 runs: from 11 s (72 atoms, 4 k-points) to 41 s (90 atoms, 12 k-points) on 16 vCPUs (AMD EPYC), summing to 25 min.", "r²SCAN DFPT permittivity and Born charges with their ground state (18 atoms, 40 k-points, further k-points of its own for the field's response): 28 s on 16 vCPUs (AMD EPYC).", "phono3py and FourPhonon, phonon Boltzmann transport with three-phonon scattering and randomly sampled four-phonon processes, after a fit of force constants to given forces (18 atoms, 390 three-phonon q-points): 7.9 min on 16 vCPUs (AMD EPYC).", "Together these used 8.9 vCPU-hours."]}}